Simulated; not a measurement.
{"formula": "Sr8Pd2Ga", "space_group": "Cm", "property": "electric field gradients and quadrupole couplings", "method": {"name": "r²SCAN", "program": "our DFT code", "known_error": "These runs use our DFT code's usual PAW data, as the ground state did."}, "notes": ["The gradients are for atoms at rest. Vzz is the tensor's principal value of largest size. A coupling is the size of eQVzz/h, for the isotope's tabulated quadrupole moment Q (Stone, IAEA, INDC(NDS)-0833, 2021). A site's number counts its element's sites in the structure's order.", "The gradients are those of the magnetic state, whose order, uneven filling of the orbitals or slight distortion can give a site a gradient or an asymmetry that the structure's symmetry forbids. Where it makes a site's atoms differ, the largest is given. An NQR line leaves out the hyperfine field of that order, which would split it.", "The remaining notes are on the crystal's structure and ground state.", "r²SCAN can give a metal moments that are too large, or that the real one lacks, and can choose the wrong order."], "structure": {"cell": {"a": 9.381, "b": 13.942, "c": 7.014, "beta": 107.1}, "sites": [["Sr", "2a", 0, 0, 0], ["Sr", "2a", 0.2768, 0, 0.6016], ["Sr", "4b", 0.1266, 0.2893, 0.7725], ["Sr", "4b", 0.3426, 0.3666, 0.3831], ["Sr", "4b", 0.4243, 0.1401, 0.1731], ["Pd", "4b", 0.1462, 0.1865, 0.3301], ["Ga", "2a", 0.6383, 0, 0.9992]], "relaxed_in": "r²SCAN", "starting_structure": "a calculated one from the Alexandria database"}, "values": {"sites": {"Sr1": {"Vzz_1e21_V_per_m2": 2.69, "asymmetry": 0.1, "isotope": "87Sr", "quadrupole_coupling_size_MHz": 19.9, "highest_NQR_line_MHz": 3.31}, "Sr2": {"Vzz_1e21_V_per_m2": 4.48, "asymmetry": 0.2, "isotope": "87Sr", "quadrupole_coupling_size_MHz": 33.0, "highest_NQR_line_MHz": 5.49}, "Sr3": {"Vzz_1e21_V_per_m2": -6.74, "asymmetry": 0.22, "isotope": "87Sr", "quadrupole_coupling_size_MHz": 49.7, "highest_NQR_line_MHz": 8.26}, "Sr4": {"Vzz_1e21_V_per_m2": 3.28, "asymmetry": 0.71, "isotope": "87Sr", "quadrupole_coupling_size_MHz": 24.2, "highest_NQR_line_MHz": 3.86}, "Sr5": {"Vzz_1e21_V_per_m2": 5.97, "asymmetry": 0.58, "isotope": "87Sr", "quadrupole_coupling_size_MHz": 44.0, "highest_NQR_line_MHz": 7.13}, "Pd": {"Vzz_1e21_V_per_m2": -7.53, "asymmetry": 0.56, "isotope": "105Pd", "quadrupole_coupling_size_MHz": 120, "highest_NQR_line_MHz": 34.2}, "Ga": {"Vzz_1e21_V_per_m2": 5.67, "asymmetry": 0.33, "Vzz_axis": "at 46° to its shortest bond (to Sr)", "isotope": "69Ga", "quadrupole_coupling_size_MHz": 23.5, "highest_NQR_line_MHz": 11.9}}}, "ground_state": {"method": "r²SCAN", "program": "our DFT code", "energy_above_hull_meV_per_atom": 102, "magnetic_order": "ferromagnetic"}, "notes_on_the_results": {"notes": ["By Löwdin's projections in our DFT code, Ga's p orbital along the axis of Vzz holds 0.78 electrons, and the two across it 0.91 each on average. These counts move charge from anions to cations, so they compare only between sites with like neighbours, and to about 0.03 electron. In our tests an imbalance of under 0.2 electron followed the gradient poorly.", "The gradient at Pd is what is left of large parts that cancel. In our repeats of gradients over 0.3 × 10²¹ V/m² that passed our other checks, our DFT code's and VASP's sizes differed by over a quarter at 3 of 36 sites of Pd.", "At Sr1, Sr2, Sr3, Sr4, Sr5 and Pd, a coarser mesh of k-points may change the gradient by up to a quarter, or by 0.04 × 10²¹ V/m² where it is small."]}, "run_times": {"this_property": ["Our DFT code, r²SCAN single point with electric field gradients (11 atoms, 480 k-points, spin-polarised): 4.9 min on 16 vCPUs (Intel Xeon).", "Our DFT code, r²SCAN single point with electric field gradients on a coarser k-mesh as a check (11 atoms, 216 k-points, spin-polarised): 6.2 min on 16 vCPUs (Intel Xeon).", "Our DFT code, r²SCAN single point, 2 runs (11 atoms, 216 k-points, spin-polarised): 1.8 to 8.2 min each on 16 vCPUs.", "Together these used 5.6 vCPU-hours."]}}